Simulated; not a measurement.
{"formula": "GaAs", "space_group": "P6_3mc", "property": "surface energy and band edges", "of": {"face": "(1 0 -1 0)", "termination": "GaAs, with GaAs at 1.15 Å beneath it as cut"}, "method": {"name": "r²SCAN on a slab, with HSE06 for the band edges that are marked so", "program": "dft", "known_error": "In our tests on ten faces, ionisation energies were on average 0.4 eV off in HSE06 and 0.8 in r²SCAN, and up to 1.1 and 1.7 too low (MgO), and seven faces' affinities 0.3 and 0.4 eV off on average, and up to 0.9 and 1.2; the surface energy is untested."}, "notes": ["The cut breaks 7.6 Ga–As (2.45 Å) bonds per nm², for the two new faces together.", "The slab is bare and stoichiometric. A learned potential (PET-OMat) chose its cut and starting positions, from which r²SCAN relaxed it, with its middle held. A reconstruction may have been missed."], "values": {"surface_energy_J_per_m2": 0.61, "ionisation_energy_eV": 5.03, "electron_affinity_eV": 4.07, "ionisation_energy_hse06_eV": 5.2, "electron_affinity_hse06_eV": 3.85, "gap_at_face_eV": 0.97, "tensile_surface_stress_averaged_over_directions_N_per_m": 0.5, "outer_atoms_move_out_from_slab_middle_A": {"Ga": -0.51, "As": 0.24}}, "measured": ["Measured on GaAs (F-43m): electron affinity 4.05 eV (revised for more recent band gap values).", "Measured on GaAs (cubic, F-43m): electron affinity 4.07 eV.", "Measured on GaAs (F-43m): electron affinity 4.07 eV (p-type).", "Measured on GaAs (F-43m): ionisation energy 5.4 eV.", "Measured on GaAs (F-43m): ionisation energy 5.5 eV (photoemission threshold).", "Measured on GaAs (F-43m): ionisation energy 5.56 eV.", "Measured on GaAs (F-43m): surface energy 0.76 J/m² ((110) face, fracture surface energy).", "Measured on GaAs (F-43m): surface energy 0.87 J/m² ((110) face, fracture energy, fracture experiments).", "Measured on GaAs (F-43m): surface energy 0.76 J/m² (single crystal, (110) face, double cantilever beam)."], "structure": {"cell": {"a": 3.994, "c": 6.587}, "sites": [["Ga", "2b", "1/3", "2/3", 0], ["As", "2b", "1/3", "2/3", 0.3739]], "relaxed_in": "r²SCAN", "starting_structure": "a calculated one from the Open Quantum Materials Database", "slab": {"atoms": 28, "thickness_A": 24.2, "surface_cell": {"a": 3.99, "b": 6.59, "gamma": 90.0}}}, "ground_state": {"method": "r²SCAN", "program": "dft", "energy_above_hull_meV_per_atom": 11, "magnetic_order": "none"}, "notes_on_the_results": {"notes": ["The remaining notes are on the crystal's structure and ground state.", "The crystal lies 11 meV per atom above another structure of this formula, a measured one (COD 9008845) in space group F-43m.", "At its size, the gap in r²SCAN is typically 20 to 40% too narrow, by our tests, and can be under half the real one."]}, "run_times": {"this_property": ["The learned potential PET-OMat, first guess at the structure, which DFT may not use (4 atoms): 8 s on 4 vCPUs (Intel Xeon).", "The learned potential PET-OMat, screening and relaxations of candidate slabs, 3 runs (at most 128 atoms): from 30 s (1 face) to 2.8 min (12 faces) on 16 vCPUs (AMD EPYC), summing to 4.2 min.", "r²SCAN relaxation in a fixed cell, 6 runs (cell with vacuum, 4 steps): from 21 s (20 atoms, 24 k-points) to 61 s (48 atoms, 12 k-points) on 16 vCPUs (AMD EPYC), summing to 3.7 min.", "r²SCAN single point, 7 runs: from 8 s (4 atoms, 400 k-points) to 45 s (20 atoms, 40 k-points, cell with vacuum) on 4 vCPUs (AMD EPYC), summing to 2.7 min.", "r²SCAN single point, 5 runs (cell with vacuum): from 20 s (32 atoms, 15 k-points) to 47 s (48 atoms, 15 k-points) on 16 vCPUs, summing to 2.6 min.", "r²SCAN single point with band energies, 3 runs (cell with vacuum): from 56 s (28 atoms, 40 k-points, bands at 26 k-points) to 79 s (48 atoms, 15 k-points, bands at 14 k-points) on 16 vCPUs (AMD EPYC), summing to 3.2 min.", "r²SCAN single point with band energies, 2 runs (4 atoms, bands at 1 k-point): 5 s (196 k-points) and 6 s (320 k-points) on 4 vCPUs (AMD EPYC).", "HSE06 single point with band energies (4 atoms, 196 k-points, bands at 1 k-point): 12 s on 16 vCPUs (AMD EPYC 9R45).", "HSE06 single point, 3 runs (cell with vacuum): from 3.4 min (20 atoms, 15 k-points) to 21 min (32 atoms, 6 k-points) on 16 vCPUs (AMD EPYC), summing to 30 min.", "Together these used 12 vCPU-hours.", "These runs were for 3 cuts of its faces together."]}}